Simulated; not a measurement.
{"formula": "LaMg2AuGa", "space_group": "I4mm", "property": "surface energy and work function", "of": {"face": "(0 0 1)", "terminations": ["half a plane of Au, with La at 1.43 Å beneath it as cut", "half a plane of Au, with 2 Mg at 1.62 Å beneath it as cut"]}, "method": {"name": "r²SCAN on a slab", "program": "dft", "known_error": "In our r²SCAN tests, work functions were 0.2 eV too low on average and up to 0.7 (37 faces of 16 crystals), and five elements' mean surface energies within 21% of measurement; compounds' are untested."}, "notes": ["The surface stress is rough: in our test on one face of a metal, it went from 0.8 to 1.9 N/m with the mesh and the thickness.", "The cut leaves half of one plane on each side, and a face that ends in a whole plane can have very different values.", "The cut breaks 20.4 La–Mg (3.76 Å), 10.2 La–Au (3.44 Å), 10.2 Mg–Au (2.74 Å) and 2.6 Au–Ga (2.56 Å) bonds per nm², for the two new faces together.", "The slab's two sides differ, so its energy and stress are their means, and any pair of numbers is in the order of the terminations.", "The slab is bare and stoichiometric. A learned potential (PET-OMat) chose its cut and starting positions, from which r²SCAN relaxed it, with its middle held. A reconstruction may have been missed, and no other thickness was tried.", "The values leave out spin–orbit coupling."], "structure": {"cell": {"a": 4.424, "c": 11.771}, "sites": [["La", "2a", 0, 0, 0], ["Mg", "4b", 0, 0.5, 0.2414], ["Au", "2a", 0, 0, 0.3788], ["Ga", "2a", 0, 0, 0.5961]], "relaxed_in": "r²SCAN", "starting_structure": "a calculated one from the Open Quantum Materials Database", "slab": {"atoms": 30, "thickness_A": 17.7, "surface_cell": {"a": 4.42, "b": 8.85, "gamma": 90.0}}}, "values": {"mean_surface_energy_J_per_m2": 1.1, "work_function_eV": [3.48, 3.86], "mean_tensile_surface_stress_averaged_over_directions_N_per_m": 0.4, "outer_atoms_move_out_from_slab_middle_A": [{"Au": -0.12}, {"Au": -0.22}]}, "ground_state": {"method": "r²SCAN", "program": "dft", "energy_above_hull_meV_per_atom": 35, "magnetic_order": "none"}, "notes_on_the_results": {"notes": ["Another cut of this face gives 1.1 J/m², as the mean of its two sides."]}, "run_times": {"this_property": ["The learned potential PET-OMat, first guess at the structure, which DFT may not use (5 atoms): 12 s on 4 vCPUs (AMD EPYC).", "The learned potential PET-OMat, screening and relaxations of candidate slabs, 3 runs (at most 112 atoms): from 25 s (1 face) to 2.6 min (12 faces) on 16 vCPUs, summing to 3.6 min.", "r²SCAN relaxation in a fixed cell, 5 runs (cell with vacuum): from 31 s (15 atoms, 81 k-points, 4 steps) to 1.9 min (30 atoms, 45 k-points, 4 steps) on 16 vCPUs, summing to 5.2 min.", "r²SCAN single point, 6 runs: from 18 s (15 atoms, 169 k-points, cell with vacuum) to 2.2 min (30 atoms, 91 k-points, cell with vacuum) on 16 vCPUs, summing to 7.0 min.", "r²SCAN single point, 3 runs (5 atoms): from 2.0 min (2,028 k-points) to 3.8 min (1,944 k-points) on 4 vCPUs (Intel Xeon), summing to 8.3 min.", "Together these used 4.8 vCPU-hours.", "These runs were for 5 cuts of its faces together."]}}